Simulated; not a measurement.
{"formula": "Rb3YF6", "space_group": "Fm-3m", "property": "surface energy and band edges", "of": {"face": "(1 1 0)", "termination": "2 F, with Rb3YF2 at 1.53 Å beneath it as cut"}, "method": {"name": "r²SCAN on a slab, with HSE06 for the band edges that are marked so", "program": "dft", "known_error": "In our tests on ten faces, ionisation energies were on average 0.4 eV off in HSE06 and 0.8 in r²SCAN, and up to 1.1 and 1.7 too low (MgO), and seven faces' affinities 0.3 and 0.4 eV off on average, and up to 0.9 and 1.2; the surface energy is untested."}, "notes": ["The band edges are the crystal's own, and leave out the face's states in the gap.", "The cut breaks 24.7 Rb–F (2.63 to 3.39 Å) bonds per nm², for the two new faces together.", "The slab is bare and stoichiometric. A learned potential (PET-OMat) chose its cut and starting positions, from which r²SCAN relaxed it, with its middle held. A reconstruction may have been missed.", "The remaining notes are on the crystal's structure and ground state.", "The gap of a halide in r²SCAN is typically 25 to 35% too narrow, by our tests."], "caution": "Some of these results are doubtful; see the notes after them.", "structure": {"cell": {"a": 9.566}, "sites": [["Rb", "4a", 0, 0, 0], ["Rb", "8c", 0.25, 0.25, 0.25], ["Y", "4b", 0.5, 0.5, 0.5], ["F", "24e", 0.2745, 0, 0]], "relaxed_in": "r²SCAN", "starting_structure": "a calculated one from the Materials Cloud three-dimensional crystals database, as copied in the data set Massive Atomic Diversity", "slab": {"atoms": 60, "thickness_A": 20.3, "surface_cell": {"a": 6.76, "b": 9.57, "gamma": 90.0}}}, "values": {"surface_energy_J_per_m2": null, "ionisation_energy_eV": 7.79, "electron_affinity_eV": 1.14, "ionisation_energy_hse06_eV": 8.86, "electron_affinity_hse06_eV": 0.99, "gap_at_face_eV": 6.3, "filled_surface_states_above_valence_top_eV": 0.35, "tensile_surface_stress_averaged_over_directions_N_per_m": 0.3, "outer_atoms_move_out_from_slab_middle_A": {"F": -0.44}}, "ground_state": {"method": "r²SCAN", "program": "dft", "energy_above_hull_meV_per_atom": 66, "magnetic_order": "none"}, "notes_on_the_results": {"notes": ["Relaxed in a learned potential, the crystal would itself distort in this face's cell. That may have lowered the surface energy by up to 0.23 J/m², so it isn't given as a value. The slab's free planes may have distorted too, so its other values are less sure.", "The gap is wider than any in our tests, so the band edges may be off by more than in those.", "The remaining notes are on the crystal's structure and ground state.", "Another structure of this formula, one built by analogy with a form of K₃YF₆, in space group P2_1/c, lies 57 meV per atom below the crystal."]}, "run_times": {"this_property": ["The learned potential PET-OMat, first guess at the structure, which DFT may not use (10 atoms): 11 s on 4 vCPUs (AMD EPYC).", "The learned potential PET-OMat, screening and relaxations of candidate slabs, 3 runs (at most 128 atoms): from 2.9 min (1 face) to 9.5 min (7 faces) on 16 vCPUs, summing to 16 min.", "r²SCAN relaxation in a fixed cell, 5 runs (cell with vacuum): from 20 s (60 atoms, 4 k-points, 4 steps) to 86 s (100 atoms, 4 k-points, 14 steps) on 16 vCPUs (AMD EPYC), summing to 3.5 min.", "r²SCAN single point, 5 runs (cell with vacuum): from 15 s (60 atoms, 9 k-points) to 41 s (100 atoms, 9 k-points) on 16 vCPUs, summing to 1.9 min.", "r²SCAN single point, 4 runs: from 8 s (20 atoms, 54 k-points) to 47 s (40 atoms, 4 k-points, cell with vacuum) on 4 vCPUs, summing to 74 s.", "r²SCAN single point with band energies, 2 runs (9 k-points, cell with vacuum): 45 s (60 atoms, bands at 14 k-points) and 81 s (100 atoms, bands at 12 k-points) on 16 vCPUs (AMD EPYC).", "r²SCAN single point with band energies (10 atoms, 3×3×3 k-mesh, bands at 1 k-point): 3 s on 4 vCPUs (AMD EPYC).", "HSE06 single point with band energies (10 atoms, 3×3×3 k-mesh, bands at 1 k-point): 7 s on 16 vCPUs (AMD EPYC).", "HSE06 single point (40 atoms, 4 k-points, cell with vacuum): 49 s on 16 vCPUs (Intel Xeon).", "Together these used 6.7 vCPU-hours.", "These runs were for 3 cuts of its faces together."]}}